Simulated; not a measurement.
{"formula": "Cs2Sc2TiS6", "space_group": "C2/m", "property": "effective masses", "method": {"name": "r²SCAN+rVV10 without spin–orbit coupling or phonons, as the bare bands' conductivity masses, averaged over each edge's carriers at 300 K", "program": "The DFT code and BoltzTraP2 26.3.1", "known_error": "In our tests against HSE06 with spin–orbit coupling, r²SCAN's mean masses were 8% off for the electrons of 12 semiconductors and 13% off for the holes of nine, which were mostly too light."}, "notes": ["A carrier's mass is the harmonic mean over directions.", "The distance to the next band is the least at one k-point, among the states within 0.1 eV of the edge.", "Coordinates of k are in the reciprocal axes of the conventional cell.", "The remaining notes are on the crystal's structure and ground state.", "The gap in r²SCAN+rVV10 is typically 20 to 30% too narrow, by our tests."], "structure": {"cell": {"a": 6.401, "b": 11.062, "c": 8.405, "beta": 105.38}, "sites": [["Cs", "4g", 0, 0.1683, 0], ["Sc", "4h", 0, 0.3328, 0.5], ["Ti", "2c", 0, 0, 0.5], ["S", "4i", 0.261, 0, 0.3301], ["S", "8j", 0.2201, 0.1584, 0.6715]], "relaxed_in": "r²SCAN+rVV10", "starting_structure": "a calculated one from the Alexandria database"}, "values": {"electron_mass_mₑ": 1.4, "electron_masses_by_direction_mₑ": {"along b": 0.88, "at 4° from the normal to the bc plane": 1.4, "at 4° from c": 3.8}, "electron_density_of_states_mass_mₑ": 2.2, "effective_density_of_conduction_states_at_300_K_per_cm3": 8e+19, "conduction_bottom_at": "zone-boundary point k = (0, 1, 0)", "distance_to_the_next_conduction_band_eV": 0.12, "hole_mass_mₑ": 0.64, "hole_masses_by_direction_mₑ": {"along b": 0.43, "along a": 0.43, "normal to the ab plane": 44}, "hole_density_of_states_mass_mₑ": 1.9, "effective_density_of_valence_states_at_300_K_per_cm3": 6.4e+19, "valence_top_at": "Γ", "distance_to_the_next_valence_band_eV": 0.0}, "ground_state": {"method": "r²SCAN+rVV10", "program": "dft", "energy_above_hull_meV_per_atom": 29, "magnetic_order": "none"}, "run_times": {"this_property": ["r²SCAN+rVV10 single point with band energies, 6 runs (11 atoms, 36 k-points): from 12 s (bands at 63 k-points) to 23 s (bands at 256 k-points) on 16 vCPUs (Intel Xeon), summing to 1.7 min.", "BoltzTraP2, band interpolation and Boltzmann transport (11 atoms, 6 bands, 735 irreducible k-points): 37 s on 4 vCPUs (AMD EPYC).", "Together these used 30 vCPU-minutes."]}}